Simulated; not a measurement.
{"formula": "Bi3PdO7", "space_group": "C222_1", "property": "band gap", "method": {"name": "HSE06, without phonons or spin–orbit coupling, but for the values that name the coupling", "program": "dft", "known_error": "In our tests HSE06 closed several narrow gaps, of up to 0.3 eV, and an optical one of 0.75 eV. A zero can also be false where the real crystal has a lower symmetry."}, "notes": ["The calculation keeps the crystal's symmetry, so it could miss a gap that needs orbitals or charges to order, or atoms to pair."], "values": {"band_gap_eV": 0.0, "band_gap_with_spin_orbit_eV": 0.0}, "structure": {"cell": {"a": 7.778, "b": 10.531, "c": 7.53}, "sites": [["Bi", "4a", 0.0348, 0, 0], ["Bi", "8c", 0.2335, 0.2683, 0.7585], ["Pd", "4a", 0.4986, 0, 0], ["O", "4b", 0, 0.1368, 0.25], ["O", "4b", 0, 0.5684, 0.25], ["O", "4b", 0, 0.8546, 0.25], ["O", "8c", 0.1822, 0.369, 0.0334], ["O", "8c", 0.2013, 0.3777, 0.4699]], "relaxed_in": "r²SCAN", "starting_structure": "a calculated one from the Alexandria database"}, "ground_state": {"method": "r²SCAN", "program": "dft", "energy_above_hull_meV_per_atom": 62, "band_gap_eV": 0.0, "band_gap_with_spin_orbit_eV": 0.0, "magnetic_order": "none"}, "notes_on_the_results": {"notes": ["When HSE06 is made self-consistent with spin–orbit coupling, there is still no gap."]}, "run_times": {"this_property": ["HSE06 single point with band energies (22 atoms, 48 k-points, bands at 9 k-points): 5.9 min on 16 vCPUs (AMD EPYC).", "HSE06 single point (22 atoms, 48 k-points): 1.7 min on 16 vCPUs (AMD EPYC).", "r²SCAN+SOC single point with band energies (22 atoms, 108 k-points, with a search for the band edges over many further k-points): 97 s on 16 vCPUs (AMD EPYC).", "HSE06+SOC single point with band energies (22 atoms, 48 k-points, bands at 4 k-points): 23 min on 16 vCPUs (AMD EPYC).", "Together these used 8.5 vCPU-hours."]}}